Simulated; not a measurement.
{"formula": "MnAl2Cl8", "space_group": "C2/c", "property": "refractive index and optical absorption", "method": {"name": "r²SCAN+U+rVV10 by independent particles, moved to HSE06's gap, without excitons, local fields, phonons or spin–orbit coupling", "program": "dft", "known_error": "We have no test on magnets, and in our tests on 54 other crystals with direct gaps over 1.2 eV, it missed the refractive index measured below the gap by 3% on average."}, "notes": ["In a magnet one shift for all transitions is crude, and those within an ion's own shell, which colour many such crystals, are missing. Local fields would lower the index and the absorption most for light polarised perpendicular to its chains.", "The onsets share the error of HSE06's gap. We have no test on such salts of divalent manganese, and in our tests on ten ionic halides without moments, to which it gave 4 to 6 eV, HSE06 was 1.1 to 2.6 eV narrower than the measured band gap.", "The remaining notes are on the crystal's structure and ground state.", "In our tests on five chlorides and bromides, the gap in r²SCAN with a U was up to 1.5 eV too narrow.", "r²SCAN+U+rVV10 can choose the wrong magnetic order, or give one to a crystal that really has none."], "caution": "Some of these results are doubtful; see the notes after them.", "structure": {"cell": {"a": 16.981, "b": 7.583, "c": 11.672, "beta": 131.75}, "sites": [["Mn", "4e", 0, -0.0165, 0.25], ["Al", "8f", 0.0905, 0.2579, 0.5351], ["Cl", "8f", 0.0696, 0.2288, 0.1837], ["Cl", "8f", 0.0917, 0.2548, 0.7225], ["Cl", "8f", 0.1619, 0.0208, 0.5328], ["Cl", "8f", 0.1633, 0.4894, 0.5482]], "relaxed_in": "r²SCAN+U+rVV10 (U = 1.7 eV on Mn)", "starting_structure": "a calculated one from the Alexandria database"}, "values": {"refractive_index_at_long_wavelengths": 1.69, "electronic_permittivity": 2.86, "refractive_index_at_589_nm": 1.71, "refractive_index_at_589_nm_by_polarisation": {"perpendicular to the bc plane": 1.7, "along b": 1.72, "along c": 1.72}, "birefringence_at_long_wavelengths": 0.02, "birefringence_at_589_nm": 0.022, "abbe_number": 48, "onset_of_direct_absorption_at_1_per_μm_eV": 5.8, "onset_above_band_gap_eV": 0.16, "onset_of_direct_absorption_at_10_per_μm_eV": 6.81, "direct_absorption_at_589_nm_per_μm": 0, "efficiency_of_an_ideal_solar_cell_0.5_μm_thick_by_direct_absorption_percent": 0.0}, "ground_state": {"method": "r²SCAN+U+rVV10", "program": "dft", "energy_above_hull_meV_per_atom": 19, "magnetic_order": "antiferromagnetic", "kind_of_order_is_decided_in_this_method": false}, "notes_on_the_results": {"notes": ["Every transition is moved up by 0.92 eV, which makes the least direct gap 5.64 eV, as in HSE06. That is also its band gap.", "The transition across r²SCAN+U+rVV10's least direct gap, at Γ, is forbidden or nearly so: its Kane energy 2|p|²/m is under 0.01 eV. The first transition at that point whose mean Kane energy is 1 eV or more lies 1.14 eV higher.", "Some polarisation reaches 1 per μm at 5.75 eV, but from 5.86 to 6.15 eV none does, and only at 6.21 eV do they all. The first polarisation lies along c and the last along b, 90° apart. In between, the strongest absorption falls back to 0.00 per μm, at 6.01 eV.", "Up to 13 eV, the mean ε₂, smoothed by 0.1 eV, has peaks of 1.0 at 7.0 eV and 5.0 at 11.3 eV.", "A weaker band lies below the main absorption, and the onset at 1 per μm may be either's.", "The remaining notes are on the crystal's structure and ground state.", "The crystal's relaxation moved far from the starting structure.", "The magnetic order is undecided, since the lowest states are too close to rank with confidence.", "The gap depends on the order: in r²SCAN+U+rVV10 and on the same k-points, another state, with a net moment of 5.0 μB per formula unit, has a gap that is 0.09 eV narrower."]}, "run_times": {"this_property": ["HSE06 single point with band energies (22 atoms, 16 k-points, bands at 3 k-points, spin-polarised): 2.0 min on 16 vCPUs (Intel Xeon).", "r²SCAN+U+rVV10 single point with independent-particle optics (22 atoms, 75 k-points, 189 bands, k·p interpolation between the k-points, spin-polarised): 4.2 min on 16 vCPUs (Intel Xeon).", "r²SCAN+U+rVV10 single point with independent-particle optics (22 atoms, 75 k-points, 1 k-point for the optics, 67 empty bands, spin-polarised): 3.6 min on 16 vCPUs (Intel Xeon).", "Together these used 2.6 vCPU-hours."]}}